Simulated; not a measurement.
{"formula": "MgBeS2", "space_group": "I-42d", "property": "point defect", "of": {"defect": "interstitial S"}, "method": {"name": "r²SCAN supercell at one k-point, searched from several starting structures in PBEsol, corrected for its size, and set against HSE06's band edges", "program": "VASP 6.6.1, with our DFT code for the band edges and the permittivity, and pydefect 0.10.1 for the correction", "known_error": "This sort of defect wasn't checked systematically, but donors' levels deeper than 0.1 eV were 0.4 eV from measured ones on average, and anion vacancies' 0.6 eV; formation energies were 0.5 eV off for Schottky and Frenkel pairs, nearly all in halides, and a like calculation of neutral oxygen vacancies was 0.8 eV off."}, "notes": ["Charges from +4 to −2 were calculated, in a supercell of 48 atoms whose images lie 9.9 Å apart. There, at one mean-value k-point, away from Γ, VASP relaxed 23 defect structures with PBEsol, and then, with r²SCAN, the best at each charge that the defect held. A relaxation stops, often at its first step in the second functional, once it is predicted to gain under 4 meV more in the first or 8 meV in the second, and that gain is counted. One that runs out of steps may have up to 50 meV left. The size correction (after Kumagai and Oba) uses a static permittivity of 7.1 to 7.4 by axis.", "Each charge's spin was chosen at a k-point that splits degenerate levels, and in PBEsol unless another came close there, so a higher one may be the true one. Only its likeliest places were calculated, so a lower one may have been missed. Only the nearest neighbours are listed, so longer bonds may be left out.", "The remaining notes are on the crystal's structure and ground state.", "The gap in r²SCAN is typically 20 to 30% too narrow, by our tests."], "caution": "Some of these results are doubtful; see the notes after them.", "values": {"stable_charges": null, "transition_levels": null, "formation_energy_with_fermi_level_at_valence_band_top_eV": null, "formation_energy_with_fermi_level_in_mid_gap_eV": null}, "structure": {"cell": {"a": 5.361, "c": 10.105}, "sites": [["Mg", "4a", 0, 0, 0], ["Be", "4b", 0, 0, 0.5], ["S", "8d", 0.2986, 0.25, 0.125]], "relaxed_in": "r²SCAN", "starting_structure": "a calculated one from the Alexandria database"}, "ground_state": {"method": "r²SCAN", "program": "our DFT code", "energy_above_hull_meV_per_atom": 63, "magnetic_order": "none"}, "notes_on_the_results": {"notes": ["The band edges are HSE06's, by our DFT code, 4.2 eV apart. Aligned by the mean electrostatic potential, HSE06's valence-band top lies 0.44 eV below r²SCAN's, and its conduction-band bottom 0.08 eV above r²SCAN's, whose gap is 3.66 eV with the supercell's settings. Unless it is said below, a deep level stays put while those edges move, so its depth changes by that edge's shift.", "The defect's levels aren't settled, since at a charge of +3 the whole cell rearranged. Started from the same rearrangement, the perfect supercell gains nothing that matters in PBEsol, so the rearrangement is the defect's own, and reaches too far for this cell.", "The study goes on without counting those runs of the defect, so none of the numbers below is settled. As the Fermi level rises through the gap, the defect's charge goes from +2 to 0, then −2. (+2/0) lies 0.56 eV above the valence-band top and 3.62 eV below the conduction-band bottom. It takes more than one electron at once, but there the charge +1 lies 0.01 eV higher, so near that a negative U isn't shown. (0/−2) lies 3.82 eV above the valence-band top and 0.36 eV below the conduction-band bottom. It takes more than one electron at once, but there the charge −1 lies 0.02 eV higher with its hole self-trapped (and its self-interaction taken out), so near that a negative U isn't shown.", "At a charge of −2, it has 1 Be at 1.97 Å and 3 Mg at 2.33 to 2.58 Å, and one S atom has moved 1.2 Å away from it. At a charge of 0, it has 1 Be at 2.01 Å, 1 S at 2.07 Å and 2 Mg at 2.48 to 2.57 Å, and one S atom has moved 1.1 Å away from it. At a charge of +2, it has 2 S at 2.11 to 2.14 Å and 1 Mg at 2.48 Å, and one Mg atom has moved 1.6 Å away from it.", "Formation energy, not settled: 1.83 eV with the Fermi level in mid-gap (0.70 eV at the valence-band top and 1.12 eV at the conduction-band bottom), under the conditions of growth that favour the defect most, with a chemical potential, counted from the element at 0 K, of 0.00 eV for S, in equilibrium with elemental S. Under the conditions that favour it least, it costs 2.44 eV more. These energies put the crystal 63 meV per atom above its competing phases of other formulas, so it is taken as level with them, which narrows the chemical potentials' range or fixes them.", "At a charge of +2 the defect can capture an electron from the conduction-band bottom, which frees 3.61 eV. Its luminescence isn't settled, since its levels aren't, so these numbers are only for information. The atoms then rearrange, by 15.5 amu^½ Å in mass-weighted distance, and give 1.64 eV to phonons, so the emission peaks at 1.96 eV. Of that relaxation, 0.11 eV is the correction for the cell's size, mostly for the ions' polarisation beyond it. The motion and its forces are only those within the cell. An atom moves by 1.5 Å or more, so that distance is too long if a like site lies nearer. By the forces that set off that motion, the phonons' mean energy is 31 meV, and so the Huang–Rhys factor is 53. That makes the band 0.53 eV wide at half its height in the cold, and 0.73 eV at 300 K. The two states' parabolas cross 0.59 eV up, which is the classical barrier to capture without light. Any error in HSE06's gap passes into these energies. This capture is at the level (+2/+1), 0.57 eV above the valence-band top and 3.61 eV below the conduction-band bottom. That isn't among the levels above, since the state at a charge of +1 misses being stable by 0.01 eV where it comes nearest. In that state, with one unpaired electron and 65% of the atoms' spin on two S, it has 1 S at 2.02 Å and 1 Be at 2.06 Å, and one S atom has moved 1.1 Å away from it.", "At a charge of +4 and +3 at least one starting structure didn't settle, or rearranged the whole cell, and is left out.", "These further numbers aren't settled. A state at a charge of +3 isn't counted, since the whole cell rearranged. If it is counted, then by r²SCAN's own states, at +4, +3, +2, +1, 0, −1 and −2, without the trapped one, the uncounted state at a charge of +3 misses being stable by 0.24 eV."]}, "run_times": {"this_property": ["Our DFT code, r²SCAN single point (8 atoms, 75 k-points): 3 s on 4 vCPUs (Intel Xeon 6975P-C).", "Our DFT code, HSE06 single point (8 atoms, 32 k-points): 5 s on 16 vCPUs (AMD EPYC).", "Our DFT code, r²SCAN single point with band energies (8 atoms, 147 k-points, bands at 4 k-points): 3 s on 4 vCPUs (Intel Xeon 6975P-C).", "Our DFT code, r²SCAN DFPT Γ-point phonons, permittivity and Born charges with their ground state (8 atoms, 75 k-points, further k-points of its own for the field's response): 24 s on 4 vCPUs (AMD EPYC).", "pydefect, finite-size charge corrections, 34 runs: 1 to 3 s each on 4 vCPUs (AMD EPYC), summing to 67 s.", "Its runs, timed or not, include those on the perfect crystal, and any on an element, but not those behind its hull of competing phases."]}}